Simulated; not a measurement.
{"formula": "AgBiCr2O8", "space_group": "I-4", "property": "point defect", "of": {"defect": "N on O's site", "site": ["O", "8g", 0.1295, 0.7435, 0.8259]}, "method": {"name": "r²SCAN supercell at one k-point, searched from several starting structures in PBEsol, corrected for its size, and set against HSE06's band edges", "program": "VASP 6.6.1, with our DFT code for the band edges and the permittivity, and pydefect 0.10.1 for the correction", "known_error": "Twenty-four acceptors' levels were 0.26 eV from measured ones on average, and mostly too deep; formation energies were 0.5 eV off for Schottky and Frenkel pairs, nearly all in halides, and a like calculation of neutral oxygen vacancies was 0.8 eV off."}, "notes": ["Its structure at a charge of +1 isn't described here, and may differ by bonds that are broken or made. Only the nearest neighbours are listed, so longer bonds may be left out. In such a compound of Bi and Cr, HSE06's gap may be too wide as well as too narrow, and the levels' depths err with it. The edges' error also passes into the formation energies of charged states, and of those with a shallow or localised carrier.", "The remaining notes are on the crystal's structure and ground state.", "The gap in r²SCAN is typically 20 to 30% too narrow, by our tests.", "With spin–orbit coupling a gap in r²SCAN is usually too narrow, so it needn't be nearer the real one than the gap without."], "caution": "Some of these results are doubtful; see the notes after them.", "structure": {"cell": {"a": 5.069, "c": 11.626}, "sites": [["Ag", "2a", 0, 0, 0], ["Bi", "2c", 0, 0.5, 0.25], ["Cr", "2b", 0, 0, 0.5], ["Cr", "2d", 0, 0.5, 0.75], ["O", "8g", 0.1232, 0.2398, 0.4201], ["O", "8g", 0.1295, 0.7435, 0.8259]], "relaxed_in": "r²SCAN", "starting_structure": "a measured one from the Crystallography Open Database"}, "values": {"host_band_gap_eV": 2.54, "stable_charges": null, "transition_levels": [{"charges": "+3/+2", "above_valence_band_eV": 0.94, "below_conduction_band_eV": 1.6}, {"charges": "+2/+1", "above_valence_band_eV": null, "below_conduction_band_eV": null}, {"charges": "+1/-1", "above_valence_band_eV": null, "below_conduction_band_eV": null}], "formation_energy_with_fermi_level_at_valence_band_top_eV": {"+3": 0.43, "+2": 1.37, "+1": null, "0": 4.71, "-1": 5.7}, "formation_energy_with_fermi_level_in_mid_gap_eV": null, "growth_for_these_energies": {"chemical_potentials_from_elements_at_0_K_eV": {"N": -1.03, "O": -0.61}, "in_equilibrium_with": ["N₂ gas at 1000 K and 1 bar", "solid Ag₂CrO₄ from the Materials Project", "solid Bi₆Cr₂O₁₅ from the Materials Project", "solid CrO₂ from the Materials Project"]}, "unpaired_electrons": {"+3": 0, "+2": 1, "+1": 0, "-1": 0}, "capture_of_a_carrier": {"charge_before": 0, "captures": "electron", "zero_phonon_line_eV": 1.55, "relaxation_energy_eV": 0.56, "mean_phonon_energy_meV": 60, "huang_rhys_factor": 9.4, "classical_barrier_to_nonradiative_capture_eV": 0.44, "emission_peak_if_radiative_eV": 0.99, "emission_width_at_300_K_eV": 0.47}}, "ground_state": {"method": "r²SCAN", "program": "our DFT code", "energy_above_hull_meV_per_atom": 0, "magnetic_order": "none"}, "notes_on_the_results": {"notes": ["By its imaginary polar vibration the perfect crystal would distort at 0 K, and these numbers are for the undistorted form.", "Charges from +3 to −1 were calculated, in a supercell of 60 atoms whose images lie 9.9 Å apart. There, at one mean-value k-point, away from Γ, VASP relaxed 19 defect structures with PBEsol, and then, with r²SCAN, the best at each charge that the defect held. A relaxation stops, often at its first step in the second functional, once it is predicted to gain under 4 meV more in the first or 8 meV in the second, and that gain is counted. One that runs out of steps may have up to 50 meV left. The size correction (after Kumagai and Oba) uses a static permittivity taken as 139 to over 200 by axis. In our DFT code's perturbation theory with r²SCAN a polar vibration is imaginary, at 24i cm⁻¹, so the crystal has no static permittivity of its own, and that vibration is taken as real and very soft. Of two sites it is on the one that is lowest at a charge of −1, by 0.11 eV in PBEsol. Its other charges were started only there, and on another site its levels may differ.", "Aligned by the mean electrostatic potential, HSE06's valence-band top lies 0.71 eV below r²SCAN's, and its conduction-band bottom 0.32 eV above r²SCAN's, whose gap is 1.52 eV with the supercell's settings. These values leave out spin–orbit coupling, which narrows the ground state's gap by 0.21 eV. Unless it is said below, a deep level stays put while those edges move, so its depth changes by that edge's shift.", "At a charge of −1, it has 1 Cr at 1.63 Å, where O had 1 Cr at 1.65 Å. At a charge of +2, with one unpaired electron and 71% of the atoms' spin on one N and one O, it has 1 O at 1.30 Å and 1 Cr at 1.81 Å, where O had 1 Cr at 1.65 Å, and lies 1.4 Å off the site, and one Cr atom has moved 0.8 Å away from the defect's site. At a charge of +3, it has 1 O at 1.25 Å, where O had 1 Cr at 1.65 Å (of which 1 Cr is now 1.87 Å away), and lies 1.5 Å off the site, and one Cr atom has moved 0.9 Å away from the defect's site.", "By these energies the crystal can't form from O₂ at 1000 K and 1 bar (−1.10 eV for O), so the growth that needs the least of that gas is taken, whether or not it is the best.", "At a charge of 0 the defect can capture an electron from the conduction-band bottom, which frees 1.55 eV. The atoms then move, by 2.8 amu^½ Å in mass-weighted distance, and give 0.56 eV to phonons, so the emission peaks at 0.99 eV. Of that relaxation, 0.27 eV is the correction for the cell's size, mostly for the ions' polarisation beyond it. The motion and its forces are only those within the cell. By the forces that set off that motion, the phonons' mean energy is 60 meV, and so the Huang–Rhys factor is 9.4. That makes the band 0.43 eV wide at half its height in the cold, and 0.47 eV at 300 K. The two states' parabolas cross 0.44 eV up, which is the classical barrier to capture without light. Any error in HSE06's gap passes into these energies. This capture is at the level (0/−1), 0.99 eV above the valence-band top and 1.55 eV below the conduction-band bottom. That isn't among the levels above, since the state at a charge of 0 misses being stable by 0.45 eV where it comes nearest. In that state, with one unpaired electron and 51% of the atoms' spin on one N and one Ag, it has 1 Cr at 1.68 Å, where O had 1 Cr at 1.65 Å. Stiff modes rule the phonons' mean energy, so the Huang–Rhys factor is a lower bound. The electron is taken from its band's edge, though by this method it first traps itself in this crystal, by 0.32 eV, which would lower the zero-phonon line by as much. In our tests in GaN, this method's emission peaks were 0.15 to 0.9 eV too low.", "The closed shell at a charge of +1 came out unstable beside a stable open one, from whose structure it wasn't started. So a lower form or spin of it may have been missed, and its energy and levels aren't settled. That charge may be the lowest in mid-gap, so the energy there isn't settled.", "These numbers aren't settled, and are only for information. The charges that came out stable are +3, +2 and −1. With the Fermi level at the valence-band top, the formation energy came out at 2.96 eV at a charge of +1. Counted from the valence-band top, the runs put the level (+2/−1) at 1.44 eV. In mid-gap the formation energy came out at 3.91 eV."]}, "run_times": {"this_property": ["Our DFT code, r²SCAN single point (12 atoms, 75 k-points): 8 s on 4 vCPUs (Intel Xeon).", "Our DFT code, HSE06 single point with band energies (12 atoms, 75 k-points, bands at 5 k-points): 2.1 min on 16 vCPUs (Intel Xeon).", "Our DFT code, r²SCAN single point with band energies (12 atoms, 128 k-points, bands at 4 k-points): 11 s on 4 vCPUs (Intel Xeon).", "Our DFT code, r²SCAN DFPT Γ-point phonons, permittivity and Born charges with their ground state (12 atoms, 128 k-points, further k-points of its own for the field's response): 30 s on 16 vCPUs (AMD EPYC).", "Our DFT code, r²SCAN DFPT Γ-point phonons with their ground state (12 atoms, 432 k-points): 62 s on 16 vCPUs (AMD EPYC).", "pydefect, finite-size charge corrections, 25 runs: 2 to 4 s each on 4 vCPUs, summing to 67 s.", "Its runs, timed or not, include those on the perfect crystal, and any on an element, but not those behind its hull of competing phases."]}}